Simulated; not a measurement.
{"formula": "Rb2ZrF6", "space_group": "P-3m1", "property": "relaxed structure and ground state", "method": {"name": "BEEF-vdW", "program": "VASP 6.6.1", "in_general": "The crystal is relaxed with density functional theory in VASP, a plane-wave PAW code, using BEEF-vdW, a nonlocal van der Waals functional that was trained on molecules, solids and surfaces, with spin. DFT starts from a learned potential's guess (PET-MAD or PET-OMat) where that lies near the starting structure, and from the starting structure too where the guess goes far. A few collinear magnetic orders are tried wherever a moment survives, and the relaxation keeps the starting symmetry unless such an order lowers it. All this is at 0 K, for perfectly ordered crystals, without zero-point energy, spin–orbit coupling or a Hubbard U. VASP gives the energies, forces and stresses, and our own optimiser moves the atoms and the cell, with the stress corrected for the finite cutoff."}, "values": {"volume_Å3_per_atom": 19.24, "density_g_per_cm3": 3.61, "formation_energy_eV_per_atom": -3.561, "band_gap_eV": 6.86, "least_direct_gap_eV": 6.88, "magnetic_order": "none"}, "structure": {"cell": {"a": 6.321, "c": 5.004}, "sites": [["Rb", "2d", "1/3", "2/3", 0.3094], ["Zr", "1a", 0, 0, 0], ["F", "6i", 0.1555, 0.8445, 0.7761]], "relaxed_in": "BEEF-vdW", "starting_structure": "a measured one from the Crystallography Open Database", "before_relaxation": {"space_group": "P-3m1", "cell": {"a": 6.16, "c": 4.82}, "sites": [["Rb", "2d", "1/3", "2/3", 0.309], ["Zr", "1a", 0, 0, 0], ["F", "6i", 0.167, 0.833, 0.794]]}}, "measured": ["Measured at an unlisted temperature: a = 6.160 Å and c = 4.820 Å (Bode and Teufer, Zeitschrift für anorganische und allgemeine Chemie 283, 18, 1956; COD 1534286). The relaxed volume is 9.3% larger. In the measured cell, the relaxed fractional coordinates put every atom within 0.15 Å of its measured place."], "notes_on_the_results": {"notes": ["Relaxed Rb₂ZrF₆: space group P-3m1, 9 atoms in the primitive cell, 19.24 Å³ per atom, 3.61 g/cm³", "Neighbours: Rb has 12 F (3 at 3.04, 6 at 3.19 and 3 at 3.30 Å) [RbF₁₂ anticuboctahedron]. Zr has 6 F at 2.04 Å [ZrF₆ octahedron]. F has 1 Zr at 2.04 Å and 4 Rb (1 at 3.04, 2 at 3.19 and 1 at 3.30 Å). The shortest Rb–Zr distance is 3.96 Å.", "Formation energy: −3.561 eV per atom, from bcc Rb (space group Im-3m), hcp Zr (space group P6_3/mmc) and F₂ molecules.", "Magnetism: no moments survive from a start with parallel spins.", "Band gap (BEEF-vdW): 6.86 eV, indirect, from a point near k = (0, 0.22, 0.32) to Γ. The least direct gap is 6.88 eV, at Γ. Here k is in the reciprocal axes of the conventional cell."]}, "run_times": {"this_calculation": ["VASP, BEEF-vdW single point, 2 runs (9 atoms): 54 s (36 k-points, spin-polarised, light settings) and 80 s (150 k-points) on 16 vCPUs (AMD EPYC).", "The learned potential PET-OMat, finite-difference Hessian to precondition DFT's relaxation (9 atoms): 8 s on 4 vCPUs (AMD EPYC).", "VASP, BEEF-vdW relaxation (9 atoms, 36 k-points, 4 steps): 2.7 min on 16 vCPUs (AMD EPYC).", "VASP, BEEF-vdW single point with band energies (9 atoms, 80 k-points, bands at 79 k-points): 1.9 min on 16 vCPUs (AMD EPYC).", "Together these used 1.8 vCPU-hours."]}}